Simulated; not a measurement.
{"formula": "Ru4InSb12", "space_group": "Im-3", "property": "electric field gradients and quadrupole couplings", "method": {"name": "r²SCAN", "program": "dft", "known_error": "In our tests on 74 crystals, 83 quadrupole couplings of various elements lay typically 10% from the measured ones, and within 25% four times in five, though small ones can be far off."}, "notes": ["The gradients are for atoms at rest. Vzz is the tensor's principal value of largest size. A coupling is the size of eQVzz/h, for the isotope's tabulated quadrupole moment Q (Stone, IAEA, INDC(NDS)-0833, 2021).", "Spin–orbit coupling is left out, which can move the gradients at and beside In and Sb. In our tests it moved some heavy elements' by next to nothing, and Bi's in Bi₂Se₃ by over half."], "caution": "Some of these results are doubtful; see the notes after them.", "structure": {"cell": {"a": 9.362}, "sites": [["Ru", "8c", 0.25, 0.25, 0.25], ["In", "2a", 0, 0, 0], ["Sb", "24g", 0, 0.1573, 0.3408]], "relaxed_in": "r²SCAN", "starting_structure": "a calculated one from the Alexandria database"}, "values": {"sites": {"Ru": {"Vzz_1e21_V_per_m2": 5.24, "asymmetry": 0.0, "isotope": "101Ru", "quadrupole_coupling_size_MHz": 58.2, "highest_NQR_line_MHz": 17.5}, "In": {"Vzz_1e21_V_per_m2": 0.0}, "Sb": {"Vzz_1e21_V_per_m2": -20.2, "asymmetry": 0.46, "Vzz_axis": "along ⟨100⟩", "isotope": "121Sb", "quadrupole_coupling_size_MHz": 265, "highest_NQR_line_MHz": 76.6}}}, "ground_state": {"method": "r²SCAN", "program": "dft", "energy_above_hull_meV_per_atom": 71, "magnetic_order": "none"}, "notes_on_the_results": {"notes": ["By Löwdin's projections, Sb's p orbital along the axis of Vzz holds 1.17 electrons, and the two across it 1.02 each on average. These counts move charge from anions to cations, so they compare only between sites with like neighbours, and to about 0.03 electron. In our tests an imbalance of under 0.2 electron followed the gradient poorly.", "At Ru, a coarser mesh of k-points may change the gradient by up to a quarter, or by 0.04 × 10²¹ V/m² where it is small."]}, "run_times": {"this_property": ["r²SCAN single point with electric field gradients (17 atoms, 8×8×8 k-mesh): 15 s on 16 vCPUs (Intel Xeon).", "r²SCAN single point with electric field gradients (17 atoms, 6×6×6 k-mesh): 26 s on 4 vCPUs (Intel Xeon).", "r²SCAN single point (17 atoms, 6×6×6 k-mesh): 98 s on 4 vCPUs (Intel Xeon).", "Together these used 12 vCPU-minutes."]}}